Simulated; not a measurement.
{"material": "amorphous SiO₂/largely crystalline HfO₂ with an oxide layer of 50% Al and 50% Bi", "family": "dipole layers between amorphous silica and largely crystalline hafnia", "design": {"dopant": "Bi", "codopant": "Al", "share": 50}, "added_cations_1e14_per_cm2": {"Al": 3.63, "Bi": 3.63}, "method": "Learned potentials made this structure. NEP89 quenched the two films, and PET-MAD relaxed them, and then, with every mass set to 25 u, melted the middle of the stack at 5000 K, held it at 3200 K for 4.5 ps, cooled it to 1400 K in 9 ps and then to 100 K, and relaxed it. r²SCAN at 500 eV (PAW, Γ point, dipole correction) then relaxed it for up to 12 steps, towards 0.12 eV/Å. Atoms tagged 0 stayed where the potentials put them, and those tagged 2 moved as one body. The undoped stacks' and crystalline oxides' values were calculated beforehand in the DFT code, with the same PAW files. A threshold shift is the vacuum step of a blank, which is the same stack with a layer of HfO₂, less this stack's.", "check_against_measurements": "This method missed its check: for six elements, differences between mean shifts were 0.32 V off, where 0.25 was allowed and predicting no change gives 0.44. That supports a large change's direction, and not its size. The other quantities are unchecked. Measured with Al alone, in other stacks: +40 mV for each 10¹⁴/cm² (Suarez-Segovia et al., IEEE Electron Device Letters), and +0.12 V for 0.56 nm of its oxide (Zheng et al., IEEE Transactions on Electron Devices, 2022). No measured shift was compared for Bi.", "limits": "There is no silicon channel, gate metal or fixed charge, and the layer was put at the interface by hand. The potentials have no explicit long-range electrostatics. PET-MAD's energies favour large dipoles more than r²SCAN's do, so it probably exaggerates differences between layers. The slab's free faces can set its gap. The melt's height is fixed by an assumed volume for each oxide, which the added thickness mostly repeats.", "note": "This is one small glass. Its step scatters from glass to glass by 0.6 to 1.2 V, depending on the layer, so only the mean of many is a prediction. A state's shares are as the DFT code divides it among the atoms, and another division would give other shares.", "zero_of_the_shifts": "The blank only adds HfO₂ to HfO₂, which should shift nothing, yet its vacuum step lies 0.26 ± 0.05 V from that of the stack with no layer, for an unknown cause. So the zero of these shifts is unsure by about that much, and those from the blank were mostly more negative than the measured ones.", "threshold_shift_of_all_cells_V": {"mean": -0.333, "standard_error": 0.073, "cells": 126, "mean_from_the_stack_with_no_layer": -0.07}, "r2SCAN": {"vacuum_step_hafnia_less_silica_eV": -0.287, "slab_gap_eV": 3.494, "highest_filled_state_shares": {"O": 0.95, "Si": 0.0, "Hf": 0.05, "Al": 0.0, "Bi": 0.0}, "lowest_empty_state_shares": {"O": 0.45, "Si": 0.06, "Hf": 0.01, "Al": 0.01, "Bi": 0.47}, "threshold_shift_V": -0.858, "largest_force_left_eV_per_angstrom": 0.105, "dopants": {"Al": {"effective_coordination_number": 4.17, "oxygen_bond_angstrom": 1.785, "share_of_its_oxygens_on_Si": 0.27, "share_of_its_oxygens_on_Hf": 0.6}, "Bi": {"effective_coordination_number": 3.24, "oxygen_bond_angstrom": 2.166, "share_of_its_oxygens_on_Si": 0.45, "share_of_its_oxygens_on_Hf": 0.45}}, "Si_O_Si_bridges": 43, "oxygens_on_one_Si": 10, "O_O_bonds": 0}, "structure_from_the_learned_potentials": {"cell_angstrom": [10.5, 10.5, 29.0], "elements": "O O O O O O O O O Si O O Si Si O Si Si Si O O O O O O O Si O O O O O Si O O O O O O O O O O Si Si Si O Si O O O Si O O O Si Si O O Si Si Si O Si O Si Si O O Si O Si Si O Hf O O Hf Hf Hf O O Hf Hf O O O O Hf O O O O Hf Hf Hf Hf Hf O O O O Hf Hf O O O Hf O Hf O O O Hf Hf O O Hf O O Hf O Hf O O O Hf Hf O O O O O O Hf O O O O O O O O O O Al Bi O Bi O Al O O O O Bi Al Al Bi O O O O O O", "tags": "01101110110101000101001000100111001000011100110111111101000100000100111121112212122111121122111111222112222212221121222222121221111122122212111111111111111111111111", "positions_angstrom": [[2.528, 2.356, 7.745], [2.779, 8.435, 10.707], [8.966, 0.182, 10.592], [9.384, 2.866, 5.472], [4.575, 1.713, 10.498], [1.699, 4.105, 11.793], [0.159, 10.349, 14.272], [5.701, 1.542, 8.13], [5.383, 1.731, 13.122], [1.537, 7.763, 9.903], [9.777, 0.232, 5.742], [1.248, 6.273, 10.461], [1.121, 2.605, 8.519], [0.396, 1.49, 14.242], [4.651, 5.591, 5.202], [5.046, 5.304, 8.356], [5.757, 1.38, 6.517], [9.199, 9.308, 9.728], [10.267, 6.33, 7.558], [9.079, 3.04, 11.102], [6.161, 8.542, 7.86], [0.676, 4.146, 8.362], [4.67, 7.436, 12.378], [8.3, 8.687, 6.19], [2.06, 7.514, 8.343], [2.782, 2.344, 6.126], [2.847, 1.81, 12.242], [6.246, 7.569, 5.417], [6.214, 5.723, 7.325], [9.851, 5.319, 12.17], [0.134, 8.591, 10.149], [0.927, 5.522, 11.853], [2.756, 3.814, 5.438], [6.211, 10.37, 6.043], [7.06, 1.974, 10.248], [10.495, 1.789, 7.677], [9.468, 9.701, 8.196], [2.093, 6.323, 6.033], [4.251, 1.66, 5.904], [5.425, 8.941, 10.317], [1.245, 2.152, 10.079], [7.888, 8.257, 9.805], [6.706, 8.83, 6.363], [8.045, 3.649, 6.058], [4.255, 8.661, 11.391], [1.746, 0.576, 17.896], [3.29, 5.213, 6.021], [7.275, 5.03, 11.878], [0.379, 1.97, 12.682], [5.401, 6.551, 9.445], [4.337, 1.221, 12.035], [5.406, 3.947, 9.243], [4.168, 10.083, 12.188], [1.527, 6.462, 13.008], [1.117, 7.121, 7.072], [8.299, 1.583, 11.217], [1.428, 1.684, 5.477], [7.371, 4.934, 5.23], [9.78, 4.975, 8.324], [1.519, 2.496, 11.656], [6.162, 5.963, 5.719], [6.855, 2.518, 6.082], [9.676, 9.382, 6.625], [8.59, 4.231, 7.498], [10.389, 1.69, 6.046], [6.299, 7.993, 9.355], [3.717, 4.89, 7.551], [0.492, 8.458, 6.38], [8.708, 4.628, 11.213], [9.051, 5.266, 9.742], [5.686, 2.34, 9.517], [1.78, 6.245, 14.61], [3.52, 9.116, 23.798], [2.989, 1.49, 16.423], [7.478, 4.53, 17.135], [7.235, 2.752, 15.348], [1.771, 2.715, 23.368], [1.772, 7.964, 23.365], [8.774, 2.662, 16.83], [7.023, 6.675, 23.734], [9.465, 9.095, 16.388], [3.52, 5.3, 22.267], [5.272, 7.963, 23.366], [0.957, 8.29, 18.789], [4.713, 2.14, 15.825], [6.932, 1.937, 18.042], [6.962, 5.444, 20.016], [0.025, 0.05, 22.267], [0.054, 0.412, 20.087], [1.94, 1.51, 14.769], [0.019, 3.866, 23.791], [5.27, 9.43, 21.978], [1.814, 1.425, 19.724], [5.284, 1.161, 19.44], [5.247, 6.459, 19.627], [0.039, 9.799, 17.932], [5.801, 3.241, 16.997], [6.014, 7.908, 18.427], [0.022, 6.676, 23.734], [3.523, 1.426, 23.74], [1.772, 4.179, 21.976], [7.854, 8.215, 17.574], [4.114, 8.794, 17.544], [8.774, 9.434, 21.974], [1.774, 1.453, 21.786], [8.775, 6.705, 21.78], [8.771, 2.713, 23.36], [0.022, 9.117, 23.792], [8.65, 1.116, 19.586], [7.019, 3.864, 23.787], [5.268, 1.451, 21.78], [7.023, 1.424, 23.731], [8.872, 5.031, 19.159], [1.729, 6.708, 19.574], [5.271, 6.702, 21.782], [8.72, 9.545, 18.81], [5.27, 2.714, 23.361], [8.771, 4.182, 21.973], [8.777, 1.454, 21.778], [0.021, 5.299, 22.266], [1.774, 6.701, 21.782], [7.022, 0.048, 22.265], [7.24, 10.487, 15.023], [3.522, 3.867, 23.793], [3.574, 7.727, 19.18], [7.021, 5.299, 22.265], [3.522, 0.049, 22.271], [8.757, 3.062, 19.37], [8.844, 6.715, 18.093], [4.694, 5.081, 17.409], [3.593, 5.31, 20.021], [1.934, 3.262, 19.423], [1.774, 9.428, 21.974], [8.773, 7.966, 23.362], [6.922, 0.307, 20.203], [3.521, 6.674, 23.737], [0.022, 1.425, 23.737], [5.269, 4.181, 21.971], [4.904, 0.043, 17.885], [7.022, 9.115, 23.791], [4.455, 2.818, 18.597], [9.921, 2.305, 15.204], [1.968, 5.578, 17.952], [0.061, 5.543, 20.115], [4.597, 5.993, 15.839], [8.031, 5.44, 15.255], [7.593, 7.453, 15.642], [5.238, 5.383, 12.588], [2.37, 3.355, 16.889], [6.85, 1.472, 14.112], [3.524, 0.431, 20.161], [9.624, 1.163, 17.736], [3.287, 5.664, 14.739], [0.725, 5.234, 15.262], [8.656, 9.168, 14.417], [1.066, 4.537, 16.82], [3.153, 4.174, 18.474], [2.219, 9.403, 14.234], [4.652, 7.676, 16.097], [7.994, 1.287, 12.756], [1.555, 7.72, 15.246], [3.041, 9.888, 16.069], [9.971, 4.196, 17.409], [5.898, 5.389, 14.682]]}, "structure_after_r2SCAN": {"cell_angstrom": [10.5, 10.5, 29.0], "elements": "O O O O O O O O O Si O O Si Si O Si Si Si O O O O O O O Si O O O O O Si O O O O O O O O O O Si Si Si O Si O O O Si O O O Si Si O O Si Si Si O Si O Si Si O O Si O Si Si O Hf O O Hf Hf Hf O O Hf Hf O O O O Hf O O O O Hf Hf Hf Hf Hf O O O O Hf Hf O O O Hf O Hf O O O Hf Hf O O Hf O O Hf O Hf O O O Hf Hf O O O O O O Hf O O O O O O O O O O Al Bi O Bi O Al O O O O Bi Al Al Bi O O O O O O", "tags": "01101110110101000101001000100111001000011100110111111101000100000100111121112212122111121122111111222112222212221121222222121221111122122212111111111111111111111111", "positions_angstrom": [[2.528, 2.356, 7.745], [2.767, 8.377, 10.714], [8.921, 0.166, 10.578], [9.384, 2.866, 5.472], [4.404, 1.704, 10.405], [1.793, 4.099, 11.742], [-0.146, 10.478, 14.12], [5.701, 1.542, 8.13], [5.296, 1.798, 12.946], [1.524, 7.734, 9.896], [9.777, 0.232, 5.742], [1.197, 6.217, 10.348], [1.121, 2.605, 8.519], [0.212, 1.592, 14.125], [4.651, 5.591, 5.202], [5.046, 5.304, 8.356], [5.757, 1.38, 6.517], [9.191, 9.294, 9.724], [10.267, 6.33, 7.558], [8.948, 3.009, 10.996], [6.161, 8.542, 7.86], [0.676, 4.146, 8.362], [4.711, 7.376, 12.324], [8.3, 8.687, 6.19], [2.06, 7.514, 8.343], [2.782, 2.344, 6.126], [2.719, 1.657, 12.196], [6.246, 7.569, 5.417], [6.214, 5.723, 7.325], [9.895, 5.202, 12.109], [0.128, 8.582, 10.155], [0.948, 5.488, 11.768], [2.756, 3.814, 5.438], [6.211, 10.37, 6.043], [6.907, 1.876, 10.312], [10.495, 1.789, 7.677], [9.468, 9.701, 8.196], [2.093, 6.323, 6.033], [4.251, 1.66, 5.904], [5.405, 8.938, 10.295], [1.211, 2.149, 10.058], [7.883, 8.244, 9.807], [6.706, 8.83, 6.363], [8.045, 3.649, 6.058], [4.253, 8.608, 11.381], [1.404, 0.452, 17.542], [3.29, 5.213, 6.021], [7.288, 5.057, 11.88], [0.256, 2.084, 12.568], [5.396, 6.546, 9.437], [4.236, 1.177, 11.941], [5.386, 3.94, 9.246], [4.157, 10.039, 12.172], [1.541, 6.545, 12.819], [1.117, 7.121, 7.072], [8.214, 1.548, 11.199], [1.428, 1.684, 5.477], [7.371, 4.934, 5.23], [9.78, 4.975, 8.324], [1.488, 2.503, 11.622], [6.162, 5.963, 5.719], [6.855, 2.518, 6.082], [9.676, 9.382, 6.625], [8.59, 4.231, 7.498], [10.389, 1.69, 6.046], [6.293, 7.989, 9.354], [3.717, 4.89, 7.551], [0.492, 8.458, 6.38], [8.684, 4.608, 11.18], [9.026, 5.273, 9.722], [5.597, 2.322, 9.516], [1.718, 6.342, 14.436], [3.094, 9.109, 23.442], [2.877, 1.475, 16.268], [7.23, 4.544, 16.951], [7.052, 2.738, 15.213], [1.344, 2.708, 23.012], [1.345, 7.957, 23.01], [8.57, 2.764, 16.617], [6.596, 6.668, 23.378], [9.198, 9.007, 16.033], [3.094, 5.293, 21.911], [4.845, 7.956, 23.01], [0.466, 8.246, 18.517], [4.465, 2.345, 15.539], [6.534, 1.993, 17.906], [6.546, 5.416, 19.678], [-0.402, 0.044, 21.911], [-0.393, 0.356, 19.733], [1.748, 1.478, 14.622], [-0.408, 3.859, 23.435], [4.843, 9.424, 21.622], [1.371, 1.32, 19.381], [4.886, 1.259, 19.198], [4.853, 6.425, 19.156], [-0.342, 9.766, 17.594], [5.543, 3.354, 16.791], [5.632, 8.074, 18.208], [-0.405, 6.669, 23.378], [3.096, 1.419, 23.384], [1.345, 4.172, 21.62], [7.383, 8.329, 17.151], [3.813, 8.874, 17.23], [8.347, 9.427, 21.618], [1.347, 1.446, 21.43], [8.348, 6.698, 21.424], [8.344, 2.706, 23.005], [-0.404, 9.111, 23.436], [8.214, 1.123, 19.219], [6.592, 3.857, 23.431], [4.841, 1.444, 21.424], [6.596, 1.417, 23.375], [8.445, 5.097, 18.832], [1.332, 6.704, 19.249], [4.844, 6.695, 21.426], [8.263, 9.594, 18.392], [4.843, 2.707, 23.005], [8.344, 4.176, 21.617], [8.35, 1.448, 21.422], [-0.406, 5.292, 21.91], [1.347, 6.694, 21.427], [6.595, 0.041, 21.909], [6.944, 10.446, 14.9], [3.095, 3.86, 23.438], [3.16, 7.71, 18.742], [6.594, 5.293, 21.91], [3.095, 0.042, 21.916], [8.548, 3.09, 18.915], [8.29, 6.763, 17.68], [4.616, 5.317, 17.253], [3.174, 5.303, 19.704], [1.487, 3.165, 19.164], [1.348, 9.421, 21.618], [8.346, 7.959, 23.006], [6.494, 0.288, 19.853], [3.094, 6.668, 23.382], [-0.405, 1.418, 23.382], [4.842, 4.174, 21.616], [4.381, 0.258, 17.544], [6.595, 9.109, 23.435], [4.096, 2.931, 18.307], [9.818, 2.534, 15.039], [1.658, 5.541, 17.649], [-0.344, 5.569, 19.752], [4.527, 6.122, 15.634], [8.0, 5.56, 15.169], [7.3, 7.535, 15.198], [5.202, 5.298, 12.516], [2.048, 3.308, 16.659], [6.663, 1.472, 14.022], [3.121, 0.424, 19.82], [9.253, 1.131, 17.382], [3.186, 5.687, 14.624], [0.591, 5.323, 14.934], [8.388, 9.26, 14.08], [0.806, 4.534, 16.461], [2.676, 4.114, 18.298], [1.926, 9.533, 13.923], [4.569, 7.811, 15.828], [7.922, 1.243, 12.746], [1.5, 7.813, 15.069], [2.949, 9.964, 15.646], [9.666, 4.428, 17.018], [5.803, 5.355, 14.573]]}, "run_times": ["melt and quench of 2 cells with the learned potential PET-MAD, 64 runs (164 atoms): 3,528 to 5,524 s each on 4 vCPUs (AMD EPYC).", "r²SCAN relaxation, 128 runs (164 atoms): 132 to 892 s each on 16 vCPUs (AMD EPYC, Intel Xeon).", "HSE06 single point, 4 runs (164 atoms): 434 to 742 s each on 16 vCPUs (AMD EPYC, Intel Xeon)."]}